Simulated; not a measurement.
{"material": "amorphous Sn₇₁Hf₂₉ oxide", "family": "amorphous oxide semiconductors", "design": {"base": "Sn", "second": "Hf", "second_percent": 29, "third": null, "third_percent": 0, "fourth": null, "fourth_percent": 0}, "nominal_atomic_percent": {"Hf": 9.67, "O": 66.67, "Sn": 23.67}, "method": "One cell of this glass, which learned potentials quenched from the melt and DFT then relaxed. One cell's values scatter about the glass's. Springs kept the hot anions from pairing. So fast a quench leaves more disorder than a real glass has, and the composition may really crystallise or unmix. VASP then calculated the cells in r²SCAN+rVV10 at one k-point, without spin. A cell counts as relaxed if no force is over 0.15 eV/Å. A learned potential proposes how the ions follow a strain or a field, and directions in which it slides are pinned. That can leave one cell's modulus a fifth too high. The moduli are Voigt's averages, an upper bound. Neighbours are counted within 1.32 times the cation's usual distance to its three nearest anions, and their means are over the cations. The mean bond length averages each kind of bond's median. The formation energy is from the elements' crystals and molecules, whose runs had their own cutoff and k-meshes, with no correction. The electrons' responses are plain r²SCAN's. The spectrum is of independent electrons on a finer mesh, with the empty bands raised by HSE06's shift. Tauc's line is fitted where α is 30,000 to 200,000 per cm, and no gap is given where it ends well below the cells' lowest transitions. The index is at 633 nm, from ε∞ in a finite field, with that spectrum's dispersion.", "check_against_measurements": {"summary": "Against measurements on dense films and bulk glasses of oxides and oxynitrides, this method's mean error, and its root-mean-square error in a change, were: density 1% low and 5% (45 cases); Young's modulus 18% low and 21% (29 cases); index 1% high and 3% (34 cases); dielectric constant κ 3% low and 37% (76 cases); Tauc gap 13% low and 23% (31 cases, and 1 with no value). Over amorphous materials of all sorts, they were 1% high and 2% for 50 bond lengths, and 1% high and 13% for 53 coordination numbers. No formation energy or thermal conductivity was compared.", "properties": {"density": {"bar": "met", "least_change_taken_as_resolved": "12%"}, "Young's modulus": {"bar": "missed, with an error in a change of 21% (23% among films), against a bar of 11% and 64% for predicting no change", "least_change_taken_as_resolved": "26%"}, "refractive index": {"bar": "missed, with an error in a change of 4.1% among films, against a bar of 3.5% and 19% for predicting no change", "least_change_taken_as_resolved": "7%"}, "dielectric constant κ": {"bar": "missed, with an error in a change of 37% (45% among films), against a bar of 15% and 90% for predicting no change", "least_change_taken_as_resolved": "57%"}, "mean bond length": {"bar": "missed, with an error in a change of 2.7% among films, against a bar of 2% and 22% for predicting no change", "least_change_taken_as_resolved": "4%"}, "mean coordination number": {"bar": "missed, with an error in a change of 13% (15% among films), against a bar of 10% and 69% for predicting no change", "least_change_taken_as_resolved": "17%"}}}, "atoms_in_the_cell": {"Hf": 10, "O": 68, "Sn": 24}, "density_g_per_cm3": 7.455, "youngs_modulus_gpa": 131.906, "mean_coordination": 6.176, "mean_bond_length_angstrom": 2.082, "formation_energy_ev_per_atom": -2.31, "bulk_modulus_gpa": 131.959, "shear_modulus_gpa": 49.462, "failures": [], "structure_from_the_learned_potential": {"cubic_cell_side_angstrom": 10.862, "positions_angstrom": {"Hf": [[10.059, 7.11, 9.069], [0.577, 2.299, 6.358], [7.234, 9.885, 9.546], [6.886, 3.274, 2.085], [1.399, 9.585, 7.341], [5.404, 1.604, 10.331], [1.337, 7.89, 4.195], [10.549, 9.867, 10.7], [6.87, 7.305, 7.651], [6.807, 7.102, 0.519]], "O": [[3.222, 8.616, 0.327], [10.026, 7.98, 0.236], [2.632, 0.307, 3.19], [8.701, 2.911, 3.398], [0.498, 9.556, 3.898], [5.852, 6.692, 4.288], [4.063, 2.127, 8.822], [1.999, 3.176, 10.754], [0.261, 8.919, 9.021], [1.297, 7.105, 2.22], [5.805, 7.677, 9.603], [10.463, 9.397, 6.567], [7.335, 9.176, 0.585], [5.275, 7.391, 1.564], [0.335, 0.925, 10.07], [6.259, 4.071, 3.67], [9.293, 3.031, 9.302], [3.042, 6.285, 4.922], [5.714, 9.362, 7.898], [1.546, 2.929, 8.232], [0.871, 6.753, 5.876], [5.301, 10.428, 10.23], [2.716, 10.456, 8.873], [8.332, 6.884, 1.941], [1.119, 10.187, 1.249], [6.627, 1.279, 3.496], [0.514, 1.835, 4.372], [6.739, 5.001, 0.821], [0.9, 6.109, 8.33], [2.519, 8.675, 5.79], [3.26, 8.318, 3.215], [8.73, 3.449, 0.944], [1.465, 0.629, 6.849], [2.915, 5.513, 0.222], [5.079, 2.998, 0.902], [9.722, 7.631, 4.428], [4.773, 7.233, 6.736], [7.622, 9.237, 3.532], [7.54, 8.132, 5.905], [3.408, 1.042, 0.322], [4.987, 9.978, 4.989], [2.715, 8.031, 8.335], [3.934, 2.691, 3.271], [9.466, 1.824, 6.673], [7.137, 2.886, 6.193], [7.078, 1.336, 0.785], [0.081, 2.091, 1.799], [9.412, 0.011, 1.495], [5.079, 10.592, 2.226], [9.185, 6.405, 7.407], [3.958, 5.231, 2.557], [1.748, 4.036, 2.869], [3.262, 4.961, 8.153], [8.189, 5.52, 4.813], [9.352, 0.252, 4.138], [8.306, 8.502, 8.67], [4.524, 1.475, 6.003], [7.591, 0.088, 6.019], [6.659, 3.138, 9.333], [6.644, 0.827, 8.423], [2.269, 3.384, 5.764], [6.708, 5.378, 7.375], [8.882, 0.147, 9.852], [8.155, 6.287, 9.792], [10.551, 4.044, 5.412], [10.704, 5.515, 10.569], [4.588, 4.273, 5.824], [10.228, 5.362, 3.092]], "Sn": [[9.004, 9.478, 5.293], [7.974, 4.391, 10.184], [3.642, 3.166, 7.199], [2.717, 6.559, 6.994], [3.178, 10.249, 1.505], [10.36, 6.462, 1.493], [4.442, 8.006, 4.897], [2.185, 1.439, 9.574], [3.251, 4.36, 4.262], [10.692, 3.473, 3.338], [9.58, 1.759, 0.244], [4.483, 0.864, 3.886], [8.191, 1.704, 4.878], [3.338, 6.943, 1.619], [0.307, 0.369, 2.939], [6.471, 4.779, 5.507], [3.239, 3.665, 1.423], [7.717, 7.236, 3.822], [1.671, 4.811, 9.603], [7.23, 10.569, 2.082], [9.956, 5.915, 5.67], [7.983, 2.263, 7.956], [5.719, 0.015, 6.664], [4.144, 8.958, 9.36]]}}, "structure_relaxed_by_dft": {"cubic_cell_side_angstrom": 10.842, "positions_angstrom": {"Hf": [[10.033, 7.129, 9.046], [0.567, 2.3, 6.364], [7.228, 9.888, 9.515], [6.888, 3.287, 2.078], [1.403, 9.563, 7.334], [5.403, 1.626, 10.315], [1.316, 7.846, 4.185], [10.526, 9.86, 10.699], [6.882, 7.266, 7.653], [6.804, 7.102, 0.515]], "O": [[3.216, 8.6, 0.309], [9.999, 7.963, 0.228], [2.626, 0.301, 3.203], [8.68, 2.896, 3.379], [0.478, 9.516, 3.871], [5.826, 6.669, 4.265], [4.057, 2.143, 8.816], [1.979, 3.171, 10.743], [0.268, 8.926, 9.016], [1.287, 7.083, 2.211], [5.795, 7.661, 9.581], [10.451, 9.325, 6.55], [7.342, 9.168, 0.572], [5.263, 7.378, 1.558], [0.336, 0.932, 10.064], [6.226, 4.053, 3.669], [9.306, 3.059, 9.26], [3.04, 6.284, 4.889], [5.72, 9.336, 7.882], [1.517, 2.924, 8.226], [0.879, 6.693, 5.862], [5.302, 10.424, 10.205], [2.733, 10.453, 8.833], [8.322, 6.887, 1.947], [1.127, 10.165, 1.248], [6.609, 1.276, 3.503], [0.517, 1.83, 4.376], [6.76, 5.006, 0.826], [0.883, 6.128, 8.337], [2.508, 8.651, 5.767], [3.239, 8.315, 3.189], [8.744, 3.453, 0.938], [1.453, 0.622, 6.824], [2.886, 5.517, 0.198], [5.073, 3.012, 0.905], [9.714, 7.599, 4.419], [4.777, 7.201, 6.721], [7.611, 9.211, 3.521], [7.523, 8.097, 5.887], [3.404, 1.048, 0.339], [4.976, 9.956, 4.986], [2.721, 8.025, 8.31], [3.907, 2.673, 3.267], [9.443, 1.795, 6.675], [7.125, 2.876, 6.186], [7.083, 1.347, 0.786], [0.088, 2.083, 1.798], [9.393, 0.008, 1.502], [5.079, 10.564, 2.224], [9.145, 6.402, 7.394], [3.947, 5.222, 2.531], [1.735, 4.034, 2.863], [3.229, 4.945, 8.139], [8.168, 5.491, 4.801], [9.343, 0.246, 4.129], [8.307, 8.508, 8.635], [4.51, 1.477, 6.005], [7.578, 0.065, 6.002], [6.671, 3.138, 9.349], [6.636, 0.839, 8.403], [2.246, 3.399, 5.752], [6.712, 5.332, 7.38], [8.867, 0.173, 9.828], [8.11, 6.307, 9.736], [10.494, 4.015, 5.423], [10.636, 5.482, 10.553], [4.571, 4.279, 5.824], [10.207, 5.347, 3.091]], "Sn": [[8.991, 9.451, 5.275], [8.003, 4.407, 10.165], [3.622, 3.157, 7.18], [2.721, 6.544, 6.976], [3.181, 10.217, 1.517], [10.331, 6.451, 1.494], [4.43, 7.986, 4.879], [2.182, 1.438, 9.569], [3.256, 4.355, 4.245], [10.669, 3.459, 3.336], [9.561, 1.752, 0.255], [4.479, 0.86, 3.885], [8.179, 1.692, 4.872], [3.326, 6.931, 1.596], [0.333, 0.369, 2.948], [6.455, 4.759, 5.503], [3.223, 3.647, 1.425], [7.693, 7.213, 3.828], [1.641, 4.8, 9.586], [7.225, 10.552, 2.083], [9.925, 5.895, 5.666], [7.972, 2.277, 7.949], [5.714, 0.011, 6.651], [4.146, 8.953, 9.34]]}}, "run_times": ["melt and quench on the learned potential PET-MAD-S 1.6 (with VASP's single points, to correct its pressure), 6 runs (99 to 102 atoms): 2,287 to 5,362 s each on 16 vCPUs (AMD EPYC, Intel Xeon).", "r²SCAN+rVV10 relaxation in VASP, 6 runs (99 to 102 atoms): 747 to 5,331 s each on 16 vCPUs (AMD EPYC, Intel Xeon).", "r²SCAN response to a field in VASP, 4 runs (99 to 102 atoms): 1,183 to 3,565 s each on 16 vCPUs (AMD EPYC, Intel Xeon).", "r²SCAN+rVV10 force constants in VASP, 4 runs (99 to 102 atoms): 700 to 916 s each on 16 vCPUs (AMD EPYC, Intel Xeon).", "r²SCAN+rVV10 elastic constants in VASP, with no result: 2,077 s on 16 vCPUs (AMD EPYC).", "HSE06 levels in VASP, 4 runs (99 to 102 atoms): 247 to 355 s each on 16 vCPUs (AMD EPYC, Intel Xeon).", "r²SCAN optical spectrum in VASP, 4 runs (99 to 102 atoms): 1,184 to 2,560 s each on 16 vCPUs (AMD EPYC, Intel Xeon).", "r²SCAN+rVV10 elastic constants in VASP, 5 runs (99 to 102 atoms): 1,134 to 2,475 s each on 16 vCPUs (AMD EPYC, Intel Xeon)."]}